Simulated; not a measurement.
{"formula": "ScInS3", "space_group": "P2_1/m", "property": "band gap under pressure", "method": {"name": "r²SCAN+rVV10, from cells of slightly less and more volume with the shape and atoms relaxed, at 0 K", "program": "dft", "known_error": "In our tests of r²SCAN on nine mostly stiff crystals without moments, the gap's dE/d ln V was on average 1.0 eV from the measured one and its dE/dP 7 meV per GPa, though a soft crystal's error per GPa can be many times that."}, "notes": ["Its molecules, chains or layers are only weakly bound to one another, so the modulus, and any slope per GPa, is rough.", "The remaining notes are on the crystal's structure and ground state.", "The gap in r²SCAN+rVV10 is typically 20 to 30% too narrow, by our tests."], "caution": "Some of these results are doubtful; see the notes after them.", "structure": {"cell": {"a": 6.499, "b": 3.853, "c": 9.941, "beta": 99.94}, "sites": [["Sc", "2e", 0.0118, 0.25, 0.1623], ["In", "2e", 0.5109, 0.25, 0.702], ["S", "2e", 0.1509, 0.25, 0.7251], ["S", "2e", 0.3126, 0.25, 0.3809], ["S", "2e", 0.7738, 0.25, 0.9316]], "relaxed_in": "r²SCAN+rVV10", "starting_structure": "a calculated one from the Alexandria database"}, "values": {"gap_slope_with_pressure_meV_per_GPa": -183, "gap_slope_with_log_volume_eV": 5.2, "least_direct_gap_slope_with_log_volume_eV": null, "hydrostatic_bulk_modulus_GPa": 28.4}, "ground_state": {"method": "r²SCAN+rVV10", "program": "dft", "energy_above_hull_meV_per_atom": 77, "band_gap_eV": 2.04, "magnetic_order": "none"}, "notes_on_the_results": {"notes": ["With 2% less and more volume (steps of 0.02 in ln V), and the shape and atoms relaxed, the pressure changes by +0.52 and −0.62 GPa, which is a bulk modulus of 28.4 GPa. Each 1% of volume changes a by 0.33%, b by 0.22% and c by 0.60%, and the angles too.", "The r²SCAN+rVV10 gap changes by −101 meV when squeezed and by +107 meV when stretched, so dE/d ln V is 5.20 eV and dE/dP is −183.2 meV per GPa.", "The least direct gap changes by −23 meV when squeezed and by +42 meV when stretched. Those make no single slope. The squeezed side alone gives a dE/d ln V of 1.14 eV and the stretched side 2.12, and neither counts as a result.", "The remaining notes are on the crystal's structure and ground state.", "Another structure of this formula, one from Alexandria in space group Cmc2_1, lies 24 meV per atom below the crystal."]}, "run_times": {"this_property": ["r²SCAN+rVV10 relaxation in a fixed cell, 9 runs (10 atoms, 168 k-points): from 18 s (5 steps) to 27 s (7 steps) on 16 vCPUs (AMD EPYC), summing to 3.4 min.", "r²SCAN+rVV10 single point with band energies, 3 runs (10 atoms, 36 k-points, bands at 43 k-points): 13 s each on 4 vCPUs (AMD EPYC), summing to 39 s.", "Together these used 57 vCPU-minutes."]}}